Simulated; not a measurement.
{"reaction": "Mo(PhEt)(CO)3 → Mo(PhEt)(CO)2 + CO", "what": "Loss of CO from tricarbonyl(ethylbenzene)molybdenum as a neutral molecule, in the gas", "ligands": {"PhEt": "ethylbenzene", "CO": "carbonyl"}, "about": "Each species is calculated as one uncharged molecule in vacuum, in its lowest form found, whatever its form in a real solid, liquid or vapour. Molecules are chosen to fill series, and some have never been made.", "series": ["Loss of CO from Mo(CO)3Z (Z neutral) as a neutral molecule, in the gas"], "method": {"program": "The DFT code, in Gaussian basis sets, with all electrons and scalar relativity (X2C).", "structures": "Shapes, conformers and spins were searched with the learned potential OrbMol-v2. The lowest few of each spin were then relaxed in PBE0-D3(BJ), which also gave the harmonic vibrations. That used x2c-TZVPPall on C and H, and the energies' basis on other atoms.", "energies": "Single points on those structures, each with a search for lower electronic states, in x2c-TZVPPall (quadruple zeta from K on) with added diffuse functions, and with no counterpoise correction. Open shells are unrestricted, and so is a singlet where that lowers it. Each species has the spin that is lowest in ωB97M-V, which is the main method. ωB97M(2) is a double hybrid. Its second-order term can fail badly for a partly filled d shell, above all in the first row.", "CCSD(T)": "On restricted Hartree–Fock orbitals, in x2c-TZVPPall, plus MP2's change on going to x2c-QZVPPall with added diffuse functions. Hf to Hg instead have cc-pwCVTZ-PP and cc-pwCVQZ-PP, with core potentials. The valence is correlated, with any shells just under it, and the rest is frozen. It isn't extrapolated to a complete basis.", "thermal_terms": "An ideal gas at 1 bar, of rigid rotors with PBE0-D3(BJ)'s unscaled harmonic vibrations. The entropy of modes under about 100 cm⁻¹ is damped by Grimme's formula. Only one conformer counts, so entropies and free energies of floppy molecules are rough. All the methods share these terms, and the spin–orbit shift.", "charges_and_bond_orders": "Intrinsic charges and spin populations come from the DFT code's own form of intrinsic atomic orbitals, and bond orders are Wiberg–Mayer indices in similar orbitals.", "spin_orbit_coupling": "Its shift is that of self-consistent two-component PBE0, in a triple-zeta basis with spin–orbit core potentials on heavy atoms. A light degenerate radical has its first-order lowering instead, and a free F, Cl or Br atom has its hydride's shift plus that lowering (an atom's from the DFT code's built-in PBE atom)."}, "check_against_measurements": "On 25 measured binding enthalpies of neutral ligands (mostly CO on transition metals, and amines and ethers on group 13), ωB97M-V is off by a mean of 13 kJ/mol (12%), and misses the marks that were set beforehand. Its changes between like molecules are 52% off, and 23 of the 27 clear ones have the right sign. The other methods' mean errors are PBE0-D3(BJ) 14% (a miss), r²SCAN-D4 17% (a miss), ωB97M(2) 27% (a miss), CCSD(T) 9.9% on 18. CCSD(T)'s leaves out 2 cases with a free Cu atom or opposed spins, withheld by a rule made after this check showed that such values can be far off.", "check_of_the_search": "Of 139 random reactions that were searched again, with 2.5 times the effort and other random starts, 0 of 263 species and 2 of 32 saddles came out over 4 kJ/mol lower. The largest fall in a barrier was 41 kJ/mol (13%). The reaction enthalpies moved by a mean of 0.1 kJ/mol (0.04%). That leaves out 1 whose repeat hadn't ended.", "products_less_reactants": {"enthalpy_at_298_K_kJ_per_mol": {"ωB97M-V": 204.0, "PBE0-D3(BJ)": 233.6, "r²SCAN-D4": 244.1, "ωB97M(2)": 217.5, "CCSD(T)": 210.9}, "agreement": "The 5 values agree on its sign. They span 40 kJ/mol, or 20% of ωB97M-V's.", "its_parts_kJ_per_mol": {"ωB97M-V electronic energy": 212.2, "spin–orbit shift": -0.2, "PBE0-D3(BJ) zero-point energy": -10.6, "heating to 298 K": 2.7}, "PBE0-D3(BJ)_entropy_at_298_K_J_per_mol_K": 157, "ωB97M-V_Gibbs_energy_at_1_bar_kJ_per_mol": {"298 K": 157, "500 K": 124, "700 K": 92}, "D3(BJ)_dispersion's_part_of_PBE0's_value_kJ_per_mol": 10.5}, "the_broken_bond_in_PBE0-D3(BJ)": {"ligand": "CO", "distances_Å": {"Mo–C": 1.969}, "bond_order": 1.09, "relaxed_force_constant_N_per_m": 283, "ligand's_intrinsic_charge_e": -0.1, "ligand's_Bader_charge_e": -0.34, "electronic_energy_to_part_the_unrelaxed_fragments_kJ_per_mol": 258, "their_relaxation_afterwards_kJ_per_mol": {"the rest": -13, "the ligand": -4}}, "ceilings_on_the_rate": {"method": "A rough ceiling, as no path was searched: the equilibrium constant, times the rate at which the two products would rejoin if every collision of hard spheres 5 Å across did so, and at most kT/h. A barrier to rejoining, a change of spin or the need to line up makes the real rate lower, perhaps by powers of ten. It's the forward rate alone, in the high-pressure limit, so a small molecule at a reactor's pressure can be far slower, and a surface far faster. The rates aren't checked against measurements, and an error of 10 kJ/mol changes one 8-fold at 300 °C. The methods share their entropies, whose error can be tenfold too, and isn't in the spread.", "200 °C": {"log10_of_the_rate_per_s": {"ωB97M-V": -4.3, "PBE0-D3(BJ)": -7.6, "r²SCAN-D4": -8.7, "ωB97M(2)": -5.8, "CCSD(T)": -5.1}, "spread_across_methods_in_powers_of_ten": 4.4, "in_ωB97M-V": {"set_by": "the products' parting", "ΔH_kJ_per_mol": 203, "log10_of_the_prefactor_of_exp(−ΔH/RT)_per_s": 18.1}}, "300 °C": {"log10_of_the_rate_per_s": {"ωB97M-V": -0.4, "PBE0-D3(BJ)": -3.1, "r²SCAN-D4": -4.0, "ωB97M(2)": -1.6, "CCSD(T)": -1.0}, "spread_across_methods_in_powers_of_ten": 3.7, "in_ωB97M-V": {"set_by": "the products' parting", "ΔH_kJ_per_mol": 202, "log10_of_the_prefactor_of_exp(−ΔH/RT)_per_s": 18.0}}, "400 °C": {"log10_of_the_rate_per_s": {"ωB97M-V": 2.4, "PBE0-D3(BJ)": 0.1, "r²SCAN-D4": -0.8, "ωB97M(2)": 1.3, "CCSD(T)": 1.8}, "spread_across_methods_in_powers_of_ten": 3.1, "in_ωB97M-V": {"set_by": "the products' parting", "ΔH_kJ_per_mol": 201, "log10_of_the_prefactor_of_exp(−ΔH/RT)_per_s": 18.0}}}, "species": [{"species": "Mo(PhEt)(CO)3", "name": "tricarbonyl(ethylbenzene)molybdenum", "formula": "C11H10MoO3", "spin": "singlet", "spins_tried": ["singlet", "triplet", "quintet"], "starts_relaxed": {"by the learned potential": 46, "by DFT, until clearly higher": 7}, "in_PBE0-D3(BJ)": {"bonds_to_the_centre": [{"ligand": "PhEt", "count": 1, "binds": "by 6 of its 6 possible donor atoms", "distances_Å": {"Mo–C": [2.324, 2.324, 2.341, 2.352, 2.352, 2.358]}, "sum_of_those_bonds'_orders": 1.43, "ligand's_intrinsic_charge_e": -0.04}, {"ligand": "CO", "count": 3, "distances_Å": {"Mo–C": 1.969}, "bond_order": 1.09, "relaxed_force_constant_N_per_m": 283, "ligand's_intrinsic_charge_e": -0.1}], "angles_degrees": {"C–Mo–C": [87], "C–Mo–PhEt": [126, 128]}, "centre's_charge_e": {"intrinsic": 0.34, "Bader": 1.2}, "dipole_moment_D": 6.27, "highest_filled_level_eV": -6.01, "orbital_gap_eV": 4.64, "zero_point_energy_kJ_per_mol": 484.1, "entropy_at_298_K_J_per_mol_K": 511, "strongest_harmonic_infrared_bands_[cm⁻¹,km/mol]": [[527, 56], [599, 67], [635, 63], [2023, 2192], [2085, 1380]], "atoms_Å": "Mo 0.000 0.000 0.000; C -0.309 4.486 1.653; C -0.064 3.436 0.576; C -0.235 2.047 1.111; C -1.507 1.429 1.104; C -1.664 0.125 1.618; C -0.582 -0.551 2.217; C 0.684 0.068 2.220; C 0.854 1.371 1.709; H 0.387 4.366 2.485; H -1.322 4.409 2.053; H -0.182 5.490 1.248; H 0.945 3.541 0.172; H -0.752 3.585 -0.258; H -2.349 1.941 0.658; H -2.631 -0.356 1.563; H -0.710 -1.545 2.620; H 1.535 -0.458 2.632; H 1.829 1.839 1.730; C -1.138 -1.157 -1.115; O -1.821 -1.830 -1.746; C 1.484 -1.215 -0.446; O 2.358 -1.921 -0.681; C 0.442 0.985 -1.644; O 0.695 1.598 -2.581"}}, {"species": "Mo(PhEt)(CO)2", "name": "dicarbonyl(ethylbenzene)molybdenum", "formula": "C10H10MoO2", "spin": "singlet", "spins_tried": ["singlet", "triplet", "quintet"], "electronic_energies_of_other_low_spins_over_this_one_kJ_per_mol": {"triplet": {"ωB97M-V": 35.9, "PBE0-D3(BJ)": 34.9, "r²SCAN-D4": 32.8, "ωB97M(2)": 51.1}}, "starts_relaxed": {"by the learned potential": 74, "by DFT, until clearly higher": 7}, "in_PBE0-D3(BJ)": {"bonds_to_the_centre": [{"ligand": "PhEt", "count": 1, "binds": "by 6 of its 6 possible donor atoms", "distances_Å": {"Mo–C": [2.202, 2.214, 2.311, 2.312, 2.313, 2.315]}, "sum_of_those_bonds'_orders": 2.03, "ligand's_intrinsic_charge_e": -0.13}, {"ligand": "CO", "count": 2, "distances_Å": {"Mo–C": 1.968}, "bond_order": 1.14, "relaxed_force_constant_N_per_m": 267, "ligand's_intrinsic_charge_e": -0.15}], "angles_degrees": {"C–Mo–C": [87], "C–Mo–PhEt": [124, 126]}, "centre's_charge_e": {"intrinsic": 0.43, "Bader": 1.12}, "dipole_moment_D": 4.54, "highest_filled_level_eV": -5.58, "orbital_gap_eV": 3.35, "zero_point_energy_kJ_per_mol": 460.1, "entropy_at_298_K_J_per_mol_K": 470, "strongest_harmonic_infrared_bands_[cm⁻¹,km/mol]": [[599, 38], [1995, 1200], [2039, 1469], [3050, 26], [3131, 50]], "atoms_Å": "Mo 0.000 0.000 0.000; C 0.497 -3.921 2.663; C 1.046 -2.813 1.771; C 0.006 -1.774 1.484; C -0.923 -1.968 0.421; C -1.945 -1.018 0.173; C -2.076 0.123 1.018; C -1.109 0.361 1.996; C -0.067 -0.590 2.235; H 0.163 -3.523 3.623; H 1.259 -4.677 2.855; H -0.357 -4.415 2.194; H 1.907 -2.339 2.247; H 1.401 -3.237 0.829; H -0.852 -2.854 -0.196; H -2.652 -1.186 -0.627; H -2.859 0.846 0.839; H -1.152 1.267 2.586; H 0.665 -0.405 3.010; C -0.634 0.750 -1.705; O -1.086 1.123 -2.697; C 1.422 -0.889 -1.024; O 2.204 -1.513 -1.596"}}, {"species": "CO", "name": "carbon monoxide", "formula": "CO", "smiles": "[C-]#[O+]", "spin": "singlet"}], "run_times": ["search over shapes, conformers and spins, with the learned potential OrbMol-v2, 3 runs (2 to 25 atoms): 11 to 508 s each on 4 vCPUs (AMD EPYC, Intel Xeon).", "PBE0-D3(BJ) relaxations and vibrations, in the DFT code, 2 runs (23 to 25 atoms): 1,285 to 1,416 s each on 16 vCPUs (AMD EPYC).", "single points in four functionals, with PBE0's charges and bond orders, in the DFT code, 3 runs (23 to 25 atoms): 157 to 432 s each on 16 vCPUs (AMD EPYC).", "PBE0-D3(BJ) relaxations and vibrations, in the DFT code (2 atoms): 6 s on 4 vCPUs (AMD EPYC).", "single points in four functionals, with PBE0's charges and bond orders, in the DFT code (2 atoms): 9 s on 4 vCPUs (AMD EPYC).", "PBE0 single points without and with spin–orbit coupling, in the DFT code, 2 runs (23 to 25 atoms): 21 to 35 s each on 8 vCPUs (AMD EPYC).", "CCSD(T) in a triple-zeta basis, and MP2 in a quadruple-zeta one, in the DFT code, 2 runs (23 to 25 atoms): 46 to 73 s each on one H200.", "PBE0 single points without and with spin–orbit coupling, in the DFT code (2 atoms): 3 s on 4 vCPUs (AMD EPYC).", "CCSD(T) in a triple-zeta basis, and MP2 in a quadruple-zeta one, in the DFT code (2 atoms): 3 s on 4 vCPUs (AMD EPYC).", "PBE0-D3(BJ) single points of the two unrelaxed fragments, in the DFT code (23 atoms): 61 s on 8 vCPUs (AMD EPYC)."]}